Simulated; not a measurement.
{"material": "ZrO2 with La on 6.25% of the cation sites and Ta on 6.25% of the cation sites, stress-free", "series": ["Fluorite oxides with 2 La on cation sites and 2 Ta on cation sites, in a cell of 32 formula units, stress-free: the host changes", "ZrO2 with 2 X on cation sites and 2 Ta on cation sites, in a cell of 32 formula units, stress-free: the element X changes", "ZrO2 with 2 La on cation sites and 2 X on cation sites, in a cell of 32 formula units, stress-free: the element X changes", "ZrO2 with n La on cation sites and n Ta on cation sites, in a cell of 32 formula units, stress-free: the number n changes"], "method": "Plane-wave PAW DFT in our DFT code, with static nuclei, in a neutral periodic cell of 32 formula units, Zr28La2Ta2O64. Structures were searched with the learned potential PET-MAD, which also proposed the steps, and relaxed on r²SCAN+rVV10's forces at the k-point (¼, ¼, ¼). Values in r²SCAN, PBEsol and LDA are each relaxed again in that functional, on its own lattice, and HSE06's are single points on the r²SCAN+rVV10 structures. Energies, gaps and charges are taken on four k-points that include Γ, after a search for lower electronic states, which also tries spin in the main method, and in the others if the gap is narrow. A gap is between the last filled and the first empty level there, a defect's included. The smooth cutoff is centred at 570 eV, or 510 eV in HSE06. The cell's edges are free and its angles held, but for the monoclinic phase's own. The polar phase's long axis is a, its polar and spacer layers alternate along b, and its polar axis is c. Space groups are those of the pure oxides. Each phase was tested for a plateau by relaxing its atoms further, towards 0.001 eV/Å, and then its cell if they moved, and any fall of over 0.5 meV per formula unit was kept. The cations are in one fixed quasi-random arrangement. Coordinations are Hoppe's effective ones, with their weighted bond lengths. The search for the tetragonal phase leans against forms in which Hf and Zr lose their eighth bond, and of two searches for a sevenfold phase, one that keeps it whole is preferred to one that half collapses. Two cells' levels are lined up by the mean electrostatic potential at their O atoms. There is no vibrational, surface or interface energy.", "known_errors": ["The checks against measurements give mean differences, for r²SCAN+rVV10 unless another method is named. Our marks were set beforehand. A value's is in brackets, and changes between compositions or stresses have to be within 50% of their size, with 80% going the right way.", "The polar phase's lattice constants, against measured ones of HfO2 with Ce, Y or Zr and of ZrO2: 0.6% off on 16 values (mark 1%). This met our marks.", "The HSE06 gap, against a film of Hf0.5Zr0.5O2: 6% too high on 1 value (mark 10%). This met our marks.", "The tetragonal phase's energy over the monoclinic's at 0 K, against the heats of that change in hot HfO2 and ZrO2: 28% too high on 2 values (mark 30%); the change is 98% off. This missed our marks.", "Whether the dopants with which one lab found a high remanent polarisation (Y, La, Sr, Ba, Nd, Sm and Er) favour polar over monoclinic HfO2, at 6.25%, more than those with a low one (Al, Ga, In, Mg, Co and Ni): 42 of 42 pairs go the right way. This met our marks. The order within either group wasn't tested.", "Which way HfO2's phases move with more Y, Sr, Ba, Mg or Ce, against experiment: 5 of 6 go the right way. This met our marks. The wrong one is Mg's.", "Other dopants weren't checked, nor the effects of vacancies or strain.", "VASP's r²SCAN+rVV10 differs by 6% on 23 energies (of 36 meV per formula unit on average).", "In undoped crystals, on 33 energies (of 47 meV per formula unit on average), the differences from the RPA are 6% for r²SCAN+rVV10, 33% for r²SCAN, 13% for PBEsol, 35% for LDA and 50% for HSE06.", "A doped cell's stress-free phases are searched twice, the second time harder. So a lower form may remain.", "Another quasi-random arrangement of the dopants changed 84 energies between phases by 24% on average, and 28 meV per formula unit at most."], "energy_over_the_polar_phase_meV_per_formula_unit": {"monoclinic (P2₁/c)": {"r²SCAN+rVV10": -16.2, "r²SCAN": -32.0, "PBEsol": -34.5, "LDA": -20.6, "HSE06": -41.9, "methods_agree_on_the_sign": "yes"}, "antipolar orthorhombic (Pbca)": {"r²SCAN+rVV10": -14.6, "r²SCAN": -10.1, "PBEsol": -11.6, "LDA": -14.1, "HSE06": -7.4, "methods_agree_on_the_sign": "yes"}, "tetragonal (P4₂/nmc)": {"r²SCAN+rVV10": 7.6, "r²SCAN": 9.5, "PBEsol": 8.0, "LDA": -5.8, "HSE06": 12.1, "methods_agree_on_the_sign": "no"}}, "lowest_of_these": {"r²SCAN+rVV10": "monoclinic or antipolar (within 2 meV)", "r²SCAN": "monoclinic", "PBEsol": "monoclinic", "LDA": "monoclinic", "HSE06": "monoclinic"}, "r²SCAN+rVV10_over_the_polar_phase_in_two_other_quasi_random_arrangements_searched_once_meV_per_formula_unit": [{"monoclinic": -25.7, "antipolar": -15.7, "tetragonal": 2.4}, {"monoclinic": -21.5, "antipolar": -13.4, "tetragonal": 19.7}], "changes": {"from": "ZrO2, stress-free", "the monoclinic (P2₁/c) phase's energy over the polar phase's, in meV per formula unit": {"r²SCAN+rVV10": 18.0, "r²SCAN": 18.4, "PBEsol": 18.2, "LDA": 18.9, "HSE06": 20.8, "methods_agree_on_the_sign": "yes"}, "the antipolar orthorhombic (Pbca) phase's energy over the polar phase's, in meV per formula unit": {"r²SCAN+rVV10": -0.8, "r²SCAN": -0.1, "PBEsol": -0.4, "LDA": -0.9, "HSE06": 0.0, "methods_agree_on_the_sign": "too close to tell"}, "the tetragonal (P4₂/nmc) phase's energy over the polar phase's, in meV per formula unit": {"r²SCAN+rVV10": -19.2, "r²SCAN": -20.9, "PBEsol": -18.0, "LDA": -15.9, "HSE06": -19.6, "methods_agree_on_the_sign": "yes"}, "the polar phase's gap, in eV": {"r²SCAN+rVV10": -0.29, "r²SCAN": -0.28, "PBEsol": -0.27, "LDA": -0.31, "HSE06": -0.3, "methods_agree_on_the_sign": "yes"}, "the polar phase's last filled and first empty levels, in eV": {"HSE06": [0.03, -0.26]}}, "phases": {"polar orthorhombic (Pca2₁)": {"search": "PET-MAD relaxed 51 starts, of which 51 kept this phase, and r²SCAN+rVV10 refined 2.", "r²SCAN+rVV10": {"a_b_c_A": [5.29, 5.097, 5.114], "volume_per_cation_site_A3": 34.48, "by_element": {"La": {"coordination": 6.8, "bond_A": 2.374, "bader_charge_e": 2.15}, "Zr": {"coordination": 6.7, "bond_A": 2.148, "bader_charge_e": 2.69}, "Ta": {"coordination": 6.4, "bond_A": 2.043, "bader_charge_e": 3.03}, "O": {"coordination": 3.3, "bond_A": 2.144, "bader_charge_e": -1.34}}, "mean_anion_shifts_from_fluorite_A": {"tetragonal_along_a": 0.355, "polar_along_c": 0.281, "antipolar_along_c": 0.273}, "rms_shift_from_the_pure_phase_A": 0.11}, "r²SCAN": {"a_b_c_A": [5.309, 5.108, 5.13]}, "PBEsol": {"a_b_c_A": [5.276, 5.086, 5.103]}, "LDA": {"a_b_c_A": [5.23, 5.052, 5.063]}, "gap_eV": {"r²SCAN+rVV10": 4.11, "r²SCAN": 4.12, "PBEsol": 3.6, "LDA": 3.59, "HSE06": 5.22}}, "monoclinic (P2₁/c)": {"search": "PET-MAD relaxed 51 starts, of which 51 kept this phase, and r²SCAN+rVV10 refined 2.", "r²SCAN+rVV10": {"a_b_c_A": [5.295, 5.154, 5.264], "angles_deg": [90.0, 90.0, 98.7], "volume_per_cation_site_A3": 35.51, "by_element": {"La": {"coordination": 6.7, "bond_A": 2.358, "bader_charge_e": 2.14}, "Zr": {"coordination": 6.7, "bond_A": 2.145, "bader_charge_e": 2.68}, "Ta": {"coordination": 6.5, "bond_A": 2.046, "bader_charge_e": 3.03}, "O": {"coordination": 3.3, "bond_A": 2.143, "bader_charge_e": -1.33}}}, "r²SCAN": {"a_b_c_A": [5.363, 5.185, 5.247], "angles_deg": [90.0, 90.0, 99.0]}, "PBEsol": {"a_b_c_A": [5.317, 5.158, 5.237], "angles_deg": [90.0, 90.0, 99.3]}, "LDA": {"a_b_c_A": [5.248, 5.113, 5.212], "angles_deg": [90.0, 90.0, 99.1]}, "gap_eV": {"r²SCAN+rVV10": 4.02, "r²SCAN": 4.01, "PBEsol": 3.48, "LDA": 3.48, "HSE06": 5.1}, "last_filled_and_first_empty_levels'_shifts_from_the_polar_phase_eV": {"HSE06": [-0.02, -0.15]}}, "antipolar orthorhombic (Pbca)": {"search": "PET-MAD relaxed 51 starts, of which 51 kept this phase, and r²SCAN+rVV10 refined 2.", "r²SCAN+rVV10": {"a_b_c_A": [5.275, 5.068, 5.115], "volume_per_cation_site_A3": 34.18, "by_element": {"La": {"coordination": 6.9, "bond_A": 2.379, "bader_charge_e": 2.15}, "Zr": {"coordination": 6.8, "bond_A": 2.151, "bader_charge_e": 2.69}, "Ta": {"coordination": 6.8, "bond_A": 2.054, "bader_charge_e": 3.04}, "O": {"coordination": 3.3, "bond_A": 2.147, "bader_charge_e": -1.34}}}, "r²SCAN": {"a_b_c_A": [5.285, 5.082, 5.13]}, "PBEsol": {"a_b_c_A": [5.262, 5.058, 5.103]}, "LDA": {"a_b_c_A": [5.224, 5.023, 5.062]}, "gap_eV": {"r²SCAN+rVV10": 4.01, "r²SCAN": 4.01, "PBEsol": 3.5, "LDA": 3.5, "HSE06": 5.12}, "last_filled_and_first_empty_levels'_shifts_from_the_polar_phase_eV": {"HSE06": [-0.05, -0.15]}}, "tetragonal (P4₂/nmc)": {"search": "PET-MAD relaxed 51 starts, of which 51 kept this phase, and r²SCAN+rVV10 refined 4.", "r²SCAN+rVV10": {"a_b_c_A": [5.233, 5.125, 5.112], "volume_per_cation_site_A3": 34.28, "by_element": {"La": {"coordination": 7.9, "bond_A": 2.413, "bader_charge_e": 2.16}, "Zr": {"coordination": 6.6, "bond_A": 2.152, "bader_charge_e": 2.69}, "Ta": {"coordination": 4.8, "bond_A": 1.951, "bader_charge_e": 3.0}, "O": {"coordination": 3.2, "bond_A": 2.146, "bader_charge_e": -1.34}}, "rms_shift_from_the_pure_phase_A": 0.16, "share_of_Hf_and_Zr_with_eight_bonds_of_those_that_vacancies_allow": 0.96}, "r²SCAN": {"a_b_c_A": [5.275, 5.131, 5.126]}, "PBEsol": {"a_b_c_A": [5.207, 5.115, 5.098]}, "LDA": {"a_b_c_A": [5.132, 5.083, 5.058]}, "gap_eV": {"r²SCAN+rVV10": 4.32, "r²SCAN": 4.39, "PBEsol": 3.81, "LDA": 3.79, "HSE06": 5.46}, "last_filled_and_first_empty_levels'_shifts_from_the_polar_phase_eV": {"HSE06": [-0.14, 0.1]}}, "non-polar orthorhombic (Pbcn)": {"search": "PET-MAD relaxed 43 starts, of which 1 kept this phase, and r²SCAN+rVV10 refined 2.", "not_found": "In r²SCAN+rVV10 it relaxed to a structure nearer to the tetragonal phase. It ended 0.16 Å rms from the pure tetragonal phase, with 0 atoms over 0.7 Å from its sites, and 10% of the way to the polar phase. That end lies at +7.9 meV per formula unit from the polar phase."}}, "r²SCAN+rVV10_structure_of_the_polar_phase": {"cell_A": [[10.581, 0.0, 0.0], [0.0, 10.194, 0.0], [0.0, 0.0, 10.229]], "fractional_positions": {"La": "0.0066 0.0019 0.0030; 0.5070 0.4997 0.5008", "Zr": "0.0161 0.0082 0.5008; 0.9866 0.2459 0.2534; 0.9867 0.2434 0.7494; 0.0144 0.5092 0.9996; 0.0163 0.5082 0.4993; 0.9833 0.7406 0.2547; 0.9829 0.7388 0.7454; 0.2371 0.0091 0.2494; 0.2356 0.0103 0.7491; 0.2635 0.2416 0.9974; 0.2652 0.2365 0.4965; 0.2347 0.5088 0.7523; 0.2695 0.7414 0.9985; 0.2637 0.7470 0.5032; 0.5171 0.0088 0.0003; 0.5150 0.0075 0.4972; 0.4874 0.2394 0.2473; 0.4840 0.2380 0.7527; 0.5149 0.5076 0.0001; 0.4867 0.7434 0.2491; 0.7360 0.0114 0.2505; 0.7365 0.0092 0.7509; 0.7649 0.2481 0.0033; 0.7689 0.2397 0.5018; 0.7360 0.5116 0.2485; 0.7353 0.5078 0.7506; 0.7648 0.7398 0.9973; 0.7638 0.7424 0.4993", "Ta": "0.2331 0.5105 0.2478; 0.4860 0.7443 0.7505", "O": "0.1399 0.1543 0.1341; 0.1182 0.1428 0.3772; 0.1343 0.1423 0.6242; 0.1277 0.1552 0.8691; 0.0712 0.4190 0.1870; 0.1915 0.4128 0.4183; 0.0719 0.4087 0.6765; 0.1853 0.4135 0.9310; 0.1430 0.6404 0.1285; 0.1139 0.6408 0.3746; 0.1362 0.6414 0.6241; 0.1150 0.6423 0.8754; 0.0781 0.9020 0.2017; 0.1872 0.9119 0.4379; 0.0698 0.9066 0.6801; 0.1967 0.9025 0.9212; 0.3846 0.1137 0.1235; 0.3677 0.0912 0.3749; 0.3840 0.1074 0.6244; 0.3682 0.1042 0.8759; 0.3148 0.3571 0.1816; 0.4289 0.3136 0.4206; 0.3243 0.3504 0.6681; 0.4309 0.3407 0.9307; 0.3838 0.6034 0.1284; 0.3489 0.6153 0.3650; 0.3822 0.6237 0.6401; 0.3698 0.6089 0.8766; 0.3263 0.8473 0.1691; 0.4370 0.8350 0.4316; 0.3266 0.8452 0.6827; 0.4437 0.8366 0.9203; 0.6341 0.1436 0.1241; 0.6164 0.1406 0.3731; 0.6350 0.1384 0.6251; 0.6121 0.1437 0.8771; 0.5670 0.4087 0.1808; 0.6963 0.4000 0.4192; 0.5759 0.4018 0.7011; 0.6854 0.4162 0.9377; 0.6327 0.6431 0.1222; 0.6255 0.6541 0.3689; 0.6333 0.6547 0.6360; 0.6110 0.6485 0.8729; 0.5705 0.9096 0.1791; 0.6843 0.9123 0.4323; 0.5641 0.9017 0.6852; 0.6875 0.9134 0.9314; 0.8746 0.1218 0.1375; 0.8688 0.1064 0.3793; 0.8882 0.1059 0.6274; 0.8547 0.1217 0.8690; 0.8262 0.3535 0.1752; 0.9422 0.3377 0.4329; 0.8218 0.3438 0.6763; 0.9390 0.3402 0.9318; 0.8863 0.6130 0.1239; 0.8676 0.6048 0.3754; 0.8831 0.6060 0.6225; 0.8645 0.5953 0.8751; 0.8250 0.8502 0.1700; 0.9324 0.8393 0.4308; 0.8176 0.8445 0.6757; 0.9252 0.8206 0.9153"}}, "run_times": ["one phase's search with PET-MAD, and its r²SCAN+rVV10 relaxations in our DFT code, 20 runs (96 atoms): 84 to 600 s each on 8 vCPUs (AMD EPYC).", "tighter r²SCAN+rVV10 relaxations of the phases in our DFT code, 12 runs (96 atoms): 57 to 202 s each on 8 vCPUs (AMD EPYC, Intel Xeon).", "r²SCAN+rVV10 single points in our DFT code, with a search for lower electronic states and Bader charges (96 atoms): 1,144 s on 8 vCPUs (AMD EPYC).", "the phases, bands and saddle relaxed again in r²SCAN, in our DFT code, with steps from PET-MAD (96 atoms): 1,461 s on 8 vCPUs (AMD EPYC).", "tighter r²SCAN relaxations of the phases in our DFT code (96 atoms): 309 s on 8 vCPUs (AMD EPYC 9755).", "r²SCAN single points in our DFT code, with a search for lower electronic states (96 atoms): 830 s on 8 vCPUs (AMD EPYC 9755).", "the phases, bands and saddle relaxed again in PBEsol, in our DFT code, with steps from PET-MAD (96 atoms): 1,076 s on 8 vCPUs (AMD EPYC).", "tighter PBEsol relaxations of the phases in our DFT code (96 atoms): 262 s on 8 vCPUs (AMD EPYC 9755).", "PBEsol single points in our DFT code, with a search for lower electronic states (96 atoms): 214 s on 8 vCPUs (AMD EPYC 9755).", "the phases, bands and saddle relaxed again in LDA, in our DFT code, with steps from PET-MAD (96 atoms): 1,283 s on 8 vCPUs (AMD EPYC).", "tighter LDA relaxations of the phases in our DFT code (96 atoms): 208 s on 8 vCPUs (AMD EPYC 9755).", "LDA single points in our DFT code, with a search for lower electronic states (96 atoms): 230 s on 8 vCPUs (AMD EPYC 9755).", "HSE06 single points in our DFT code, with a search for lower electronic states (96 atoms): 62 s on one H100.", "r²SCAN+rVV10 single points in our DFT code, with a search for lower electronic states, 2 runs (96 atoms): 90 to 95 s each on 16 vCPUs (AMD EPYC)."]}